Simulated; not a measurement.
{"formula": "MoRhPdPt", "space_group": "P4mm", "property": "orbital make-up of the electronic states", "method": {"name": "r²SCAN, with Löwdin's projections of the states", "program": "our DFT code", "known_error": "In our tests on 61 crystals, our DFT code and VASP agreed within 0.05 eV on a centre and 1 point on a share nine times in ten, but another choice of orbitals often changes a share by 10 to 60% of itself, and typically moves a centre by 0.1 eV, or by 0.3 for an early metal's d and 0.7 for a metal's p."}, "notes": ["Our DFT code projects the states on free atoms' orbitals, made orthogonal by Löwdin's method, and our own script averages over energy, so counts and shares are approximate.", "A shell's centre is the mean energy of the middle 80% of its filled states, over all its element's atoms, and its marks are the means around their 10% and 90% points. Its count includes its share of the bonds, so a formally empty shell has one too.", "Energies are from the Fermi level, and states are counted down to −12 eV, or −17 for Mo 4d. A shell may have gaps between its marks, so its centre is a mean and needn't be a level. Weight in a distant band can pull a mark far out, and the centre too.", "Densities of states are of both spins, and are converged to about 5%, except beside narrow peaks and in dips. Those at the Fermi level are averaged over about 0.1 eV, so beside a steep edge they take in its tail.", "The rest of the states lies in shells that aren't named, such as most elements' outer s, or in no orbital, as between the atoms. Most metals' empty p shells aren't projected on, so their neighbours' counts and shares take in part of that weight.", "These states are calculated without spin–orbit coupling, which would split Pt 5d."], "structure": {"cell": {"a": 2.752, "c": 7.823}, "sites": [["Mo", "1a", 0, 0, 0], ["Rh", "1b", 0.5, 0.5, 0.2293], ["Pd", "1a", 0, 0, 0.4875], ["Pt", "1b", 0.5, 0.5, 0.752]], "relaxed_in": "r²SCAN", "starting_structure": "a calculated one from the Alexandria database"}, "values": {"filled_shells": {"Mo 4d": {"electrons_per_atom": 5.1, "centre_eV": -3.16, "lower_mark_eV": -5.8, "upper_mark_eV": -0.7}, "Rh 4d": {"electrons_per_atom": 8.2, "centre_eV": -2.98, "lower_mark_eV": -5.1, "upper_mark_eV": -0.8}, "Pd 4d": {"electrons_per_atom": 9.3, "centre_eV": -2.7, "lower_mark_eV": -5.0, "upper_mark_eV": -0.8}, "Pt 5d": {"electrons_per_atom": 8.9, "centre_eV": -3.87, "lower_mark_eV": -6.0, "upper_mark_eV": -1.3}}, "states_at_the_fermi_level_per_eV_per_atom": 0.77, "mean_states_per_eV_per_atom_in_ranges_from_the_fermi_level": {"−1.5 to 0 eV": 1.14, "−0.3 to 0 eV": 0.75, "0 to 0.3 eV": 0.83, "0 to 1.5 eV": 0.72}, "shares_at_the_fermi_level_percent": {"Mo 4d": 27, "Rh 4d": 25, "Pd 4d": 19, "Pt 5d": 16, "the rest": 13}, "states_at_the_fermi_level_per_eV_per_atom_of_its_element": {"Mo 4d": 0.84, "Rh 4d": 0.77, "Pd 4d": 0.59, "Pt 5d": 0.48}}, "ground_state": {"method": "r²SCAN", "program": "our DFT code", "energy_above_hull_meV_per_atom": 50, "magnetic_order": "none"}, "notes_on_the_results": {"notes": ["Within 1.5 eV of the Fermi level the density of states, per eV and atom and averaged over about 0.1 eV, is highest (1.60) at −1.35 eV. Within 1.5 eV of the Fermi level it is lowest (0.51) at +0.85 eV."]}, "run_times": {"this_property": ["Our DFT code, r²SCAN single point with density of states (4 atoms, 845 k-points, 5,184-point k-mesh for the density of states): 38 s on 4 vCPUs (AMD EPYC)."]}}